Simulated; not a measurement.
{"formula": "Ca3Mg2In2", "space_group": "Immm", "property": "optical response and colour of a metal", "method": {"name": "r²SCAN", "program": "dft", "known_error": "In our tests on 21 metals, its reflectance near 633 nm missed the measured one by 4 percentage points in the median, but by 19 to 28 in copper, TiN and AuAl₂, and in an earlier test by 38 in VN."}, "notes": ["The spectrum is that of independent particles, without local fields or spin–orbit coupling. The free electrons' damping isn't calculated, but taken as 0.1 eV. The transitions between bands are smeared by 0.1 eV, and their lifetimes, which would smooth peaks and dips, are left out.", "A reflectance is a flat surface's at normal incidence, and the colour is that of its mirror reflection in daylight. They and ε are means over polarisations. The film is free-standing and has that mean ε, and the sunlight is AM1.5G. The sphere is far smaller than the wavelength, and a value for a range is a mean over photon energy. The dip is the lowest clear local minimum from 390 to 750 nm, and its place is only rough.", "The lowest plasmon is taken as the first energy at which ε₁ rises through zero with an ε₂ under 2, or under 5 if that zero is sharp. The strongest peak of energy loss can lie far higher. Over 8 eV ε₁ often grazes zero, so the plasmon can be many eV wide, and another zero could have counted. Its energy hasn't been tested against measurement."], "values": {"unscreened_plasma_energy_of_free_electrons_eV": 3.8, "least_unscreened_plasma_energy_over_polarisations_eV": 2.01, "polarisation_of_plasmon_and_onset": "along a", "lowest_plasmon_eV": 10.86, "interband_onset_eV": null, "reflectance_percent": {"450 nm": 52, "550 nm": 69, "633 nm": 69, "650 nm": 68}, "permittivity_at_633_nm": {"ε1": -13, "ε2": 16}, "dip_in_reflectance": {"wavelength_nm": 410, "reflectance_percent": 47}, "interband_ε2": {"0.5 eV": 32, "0.75 eV": 26, "1 eV": 42, "1.25 eV": 32, "1.5 eV": 27, "2 eV": 15, "3 eV": 8.0, "5 eV": 3.7}, "plasmonic_quality_−ε1/ε2_at_633_nm": 0.79, "colour_CIELAB": {"L*": 86, "a*": -2, "b*": 14, "C*": 14}, "sunlight_absorbed_by_an_opaque_piece_percent": 34, "daylight_through_a_10_nm_film_percent": 37, "width_of_hyperbolic_range_eV": 0.26, "absorption_of_a_small_sphere_in_water_um2_per_um3": {"400 to 700 nm": 28, "700 to 1350 nm": 4.7}, "mean_interband_ε2_from_800_to_2500_nm": 33}, "structure": {"cell": {"a": 3.795, "b": 5.043, "c": 21.227}, "sites": [["Ca", "2a", 0, 0, 0], ["Ca", "4j", 0.5, 0, 0.3017], ["Mg", "4i", 0, 0, 0.4309], ["In", "4j", 0.5, 0, 0.1421]], "relaxed_in": "r²SCAN", "starting_structure": "a calculated one from the Alexandria database"}, "ground_state": {"method": "r²SCAN", "program": "dft", "energy_above_hull_meV_per_atom": 43, "magnetic_order": "none"}, "notes_on_the_results": {"notes": ["The free electrons' plasma energy is 3.80 eV (5.7 along a, 2.6 along b and 2.0 along c). The plasmon is given for light polarised along a, where the crystal conducts best. With the transitions between bands, the lowest plasmon lies at 10.86 eV, where that polarisation's ε₁ rises through zero and ε₂, with the free electrons' part, is 0.17.", "Up to 8 eV, the mean ε₂ of the transitions between bands has a local peak of 42 at 1.0 eV. For light polarised along a, the ε₂ of the transitions between bands is already over 1 at 0.3 eV, the lowest energy that is looked at, so no onset is given. A clear window, in which it stays under 1 just above the plasmon, is looked for only where the plasmon lies under 5 eV.", "At 633 nm, depending on the polarisation, it reflects 65% along a, 68% along b and 74% along c, a contrast of 9 points.", "The absorption of a small sphere of it in water has no strong, clear peak between 0.5 and 5 eV, but rises to 115 μm² per μm³ by 5 eV. The sphere's plasmon needs ε₁ near −3.5 and a small ε₂.", "From 0.56 eV to 0.82 eV the crystal is hyperbolic: ε₁ is negative for one polarisation and positive for another, and in both larger in size than ε₂. The loss matters least at 0.72 eV, where ε is −72 + 29i along a, 32 + 25i along b and 48 + 30i along c. Its lower end is set by the positive ε₁, and just beyond it ε is 19 + 20i along b. Its upper end is set by the positive ε₁, and just beyond it ε is 36 + 38i along b."]}, "run_times": {"this_property": ["r²SCAN single point with independent-particle optics (7 atoms, 336 k-points, 84-point k-mesh for the optics, 111 bands, k·p interpolation between the k-points): 83 s on 4 vCPUs (AMD EPYC)."]}}